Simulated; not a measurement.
{"formula": "LuRhZn4", "space_group": "F-43m", "property": "relaxed structure and formation energy", "method": {"name": "r²SCAN", "program": "dft", "known_error": "On alloys and other crystals with few anions or none in our tests, it missed measured formation enthalpies by 0.05 eV per atom and volumes by 1.5% on average. Its competing phases and elements may have used any of our builds. Put on one zero, their energies agreed within 0.13 meV per atom in nine of ten, but about one magnetic run in fifty ended in another state."}, "notes": ["A learned potential took the relaxation's first steps, and DFT finished it. No distortion of lower symmetry was looked for, except any that an order of spins or orbitals brings, so the crystal may be unstable against one.", "The hull is built from a list of measured and predicted phases of these elements, in the same method. Most of those were relaxed by a learned potential and then loosely by DFT, which in a few left the potential's cell as it was.", "In our tests the cohesive energies of 22 transition metals missed by 0.4 eV per atom on average, and a compound carries its elements' errors in proportion.", "The formation energy is relative to hcp Lu (ferromagnetic in r²SCAN, unlike the real metal; the moments lower that metal by about 25 meV per Lu atom), fcc Rh and hcp Zn.", "Our list of phases has no other structure of this formula, so none was compared.", "In an intermetallic compound, boride, carbide or silicide of a transition metal, the gap in r²SCAN can be too wide as well as too narrow."], "caution": "Some of these results are doubtful; see the notes after them.", "structure": {"cell": {"a": 7.101}, "sites": [["Lu", "4a", 0, 0, 0], ["Rh", "4c", 0.25, 0.25, 0.25], ["Zn", "16e", 0.6239, 0.6239, 0.6239]], "relaxed_in": "r²SCAN", "before_relaxation": {"source": "a calculated one from the Alexandria database", "space_group": "F-43m", "cell": {"a": 7.184}, "sites": [["Lu", "4a", 0, 0, 0], ["Rh", "4c", 0.25, 0.25, 0.25], ["Zn", "16e", 0.624, 0.624, 0.624]]}}, "values": {"formation_energy_eV_per_atom": -0.534, "energy_above_hull_meV_per_atom": 0, "cohesive_energy_eV_per_atom": 3.14, "band_gap_eV": 0.24, "gap_is_direct": false, "least_direct_gap_eV": 0.87, "density_g_per_cm3": 10.01, "volume_Å3_per_atom": 14.92, "magnetic_order": "none", "dimensions_of_bonding": 3, "is_polar": false, "nearest_neighbours_Å": {"Zn–Zn": 2.49, "Rh–Zn": 2.94, "Lu–Zn": 2.95}, "neighbours": {"Lu": "12 Zn at 2.95 Å and 4 Rh at 3.07 Å", "Rh": "12 Zn at 2.94 Å and 4 Lu at 3.07 Å", "Zn": "6 Zn (3 at 2.49 and 3 at 2.53 Å), 3 Rh at 2.94 Å and 3 Lu at 2.95 Å [icosahedron]"}, "lowest_mixture_of_other_formulas": [{"formula": "LuZn3", "space_group": "Pnma", "share_of_atoms": 0.4, "formation_energy_eV_per_atom": -0.372, "structure_is_from": "the Materials Project"}, {"formula": "RhZn3", "space_group": "I4/mmm", "share_of_atoms": 0.4, "formation_energy_eV_per_atom": -0.386, "structure_is_from": "Alexandria"}, {"formula": "LuRhZn", "space_group": "Pnma", "share_of_atoms": 0.2, "formation_energy_eV_per_atom": -0.771, "structure_is_from": "the Materials Project"}], "energy_above_that_mixture_meV_per_atom": -77}, "notes_on_the_results": {"notes": ["With a gap as narrow as this crystal's, r²SCAN can put the wrong valley lowest, as it does in Ge.", "The relaxed crystal is itself among the listed phases, one from Alexandria.", "No moments survive from a start with parallel spins.", "The band gap is indirect, from W to X. The least direct gap lies at W."]}, "run_times": {"relaxation_and_ground_state": ["The learned potential PET-MAD, first guess at the structure, which DFT may not use (6 atoms): 14 s on 4 vCPUs (AMD EPYC).", "r²SCAN single point, 3 runs (6 atoms): from 5 s (8×8×8 k-mesh) to 8 s (5×5×5 k-mesh, spin-polarised) on 4 vCPUs (Intel Xeon), summing to 20 s.", "r²SCAN relaxation (6 atoms, 6×6×6 k-mesh, 4 steps): 9 s on 4 vCPUs (Intel Xeon).", "r²SCAN single point with band energies, 3 runs (6 atoms, 6×6×6 k-mesh): from 6 s (bands at 12 k-points) to 13 s (bands at 69 k-points) on 4 vCPUs (Intel Xeon), summing to 25 s.", "Together these used 4.5 vCPU-minutes."]}}